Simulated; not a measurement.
{"formula": "YPt2Ga2", "space_group": "P4/nmm", "property": "optical response and colour of a metal", "method": {"name": "r²SCAN", "program": "dft", "known_error": "In our tests on 21 metals, its reflectance near 633 nm missed the measured one by 4 percentage points in the median, but by 19 to 28 in copper, TiN and AuAl₂, and in an earlier test by 38 in VN."}, "notes": ["The spectrum is that of independent particles, without local fields or spin–orbit coupling. The free electrons' damping isn't calculated, but taken as 0.1 eV. The transitions between bands are smeared by 0.1 eV, and their lifetimes, which would smooth peaks and dips, are left out.", "A reflectance is a flat surface's at normal incidence, and the colour is that of its mirror reflection in daylight. They and ε are means over polarisations. The film is free-standing and has that mean ε, and the sunlight is AM1.5G. The sphere is far smaller than the wavelength, and a value for a range is a mean over photon energy.", "The lowest plasmon is taken as the first energy at which ε₁ rises through zero with an ε₂ under 2, or under 5 if that zero is sharp. The strongest peak of energy loss can lie far higher. Over 8 eV ε₁ often grazes zero, so the plasmon can be many eV wide, and another zero could have counted. Its energy hasn't been tested against measurement."], "values": {"unscreened_plasma_energy_of_free_electrons_eV": 4.3, "least_unscreened_plasma_energy_over_polarisations_eV": 2.71, "polarisation_of_plasmon_and_onset": "across c", "lowest_plasmon_eV": 14.19, "interband_onset_eV": null, "reflectance_percent": {"450 nm": 45, "550 nm": 53, "633 nm": 59, "650 nm": 60}, "permittivity_at_633_nm": {"ε1": -6.0, "ε2": 13}, "interband_ε2": {"0.5 eV": 76, "0.75 eV": 67, "1 eV": 42, "1.25 eV": 30, "1.5 eV": 24, "2 eV": 13, "3 eV": 8.0, "5 eV": 7.3}, "plasmonic_quality_−ε1/ε2_at_633_nm": 0.46, "colour_CIELAB": {"L*": 78, "a*": 1, "b*": 10, "C*": 10}, "sunlight_absorbed_by_an_opaque_piece_percent": 38, "daylight_through_a_10_nm_film_percent": 36, "width_of_hyperbolic_range_eV": 0.0, "absorption_of_a_small_sphere_in_water_um2_per_um3": {"400 to 700 nm": 24, "700 to 1350 nm": 5.0}, "mean_interband_ε2_from_800_to_2500_nm": 47}, "structure": {"origin_choice": 2, "cell": {"a": 4.121, "c": 10.747}, "sites": [["Y", "2c", 0.25, 0.25, 0.2548], ["Pt", "2a", 0.75, 0.25, 0], ["Pt", "2c", 0.25, 0.25, 0.6389], ["Ga", "2b", 0.75, 0.25, 0.5], ["Ga", "2c", 0.25, 0.25, 0.8655]], "relaxed_in": "r²SCAN", "starting_structure": "a calculated one from the Alexandria database"}, "ground_state": {"method": "r²SCAN", "program": "dft", "energy_above_hull_meV_per_atom": 5, "magnetic_order": "none"}, "notes_on_the_results": {"notes": ["The free electrons' plasma energy is 4.30 eV (4.9 across c and 2.7 along c). The plasmon is given for light polarised across c, where the crystal conducts best. That polarisation's ε₁ first rises through zero at 2.43 eV, but with an ε₂ of 12 that is too damped to count as a plasmon. The lowest zero that is sharp, or has little loss, is the plasmon at 14.19 eV.", "Up to 8 eV, the mean ε₂ of the transitions between bands has a local peak of 10 at 3.7 eV. For light polarised across c, the ε₂ of the transitions between bands is already over 1 at 0.3 eV, the lowest energy that is looked at, so no onset is given. A clear window, in which it stays under 1 just above the plasmon, is looked for only where the plasmon lies under 5 eV.", "At 633 nm, by axis, ε is −3.3 + 14i across c and −11 + 10i along c. Depending on the polarisation, it reflects 53% across c and 70% along c, a contrast of 17 points.", "Between 0.5 and 5 eV, a small sphere of it in water absorbs with its most prominent peak at 2.90 eV, where its cross-section for each volume is 32 μm² per μm³ and ε is 0.85 + 5.9i for the polarisation that absorbs most. By 5 eV that cross-section has risen further, to 60. The sphere's plasmon needs ε₁ near −3.5 and a small ε₂.", "From 5.51 eV to 6.01 eV, ε₁ is negative for one polarisation and positive for another, and that is the widest of several such stretches. But to count as hyperbolic it has to be larger in size than ε₂ in both, and no such range is 0.05 eV wide. Within that stretch it comes nearest at 5.72 eV, where ε is 0.64 + 6.3i across c and −2.3 + 6.0i along c."]}, "run_times": {"this_property": ["r²SCAN single point with independent-particle optics (10 atoms, 324 k-points, 162-point k-mesh for the optics, 160 bands, k·p interpolation between the k-points): 2.0 min on 4 vCPUs (AMD EPYC)."]}}